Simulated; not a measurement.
{"formula": "TaCoSn", "space_group": "F-43m", "property": "point defect", "of": {"defect": "In on Sn's site"}, "method": {"name": "HSE06 supercell at one k-point, with the atoms held where r²SCAN left them after a search in PBEsol, and corrected for its size", "program": "VASP 6.6.1, with our DFT code for the band gap and the permittivities, and pydefect 0.10.1 for the correction"}, "notes": ["Charges from +1 to −1 were calculated, in a supercell of 48 atoms whose images lie 10.3 Å apart. There, at one mean-value k-point, away from Γ, VASP relaxed nine defect structures with PBEsol, and then, with r²SCAN, the best at each charge that the defect held. A relaxation stops, often at its first step in the second functional, once it is predicted to gain under 4 meV more in the first or 8 meV in the second, and that gain is counted. One that runs out of steps may have up to 50 meV left. The size correction (after Kumagai and Oba) uses a static permittivity of 29.", "Each charge's spin was chosen at a k-point that splits degenerate levels, and in PBEsol unless another came close there, so a higher one may be the true one. Only the nearest neighbours are listed, so longer bonds may be left out.", "HSE06 may make the gap of a non-magnetic compound of Co far too wide, as it does pyrite's by over 1 eV, so levels may lie nearer one edge or both than is given.", "The remaining notes are on the crystal's structure and ground state.", "In an intermetallic compound, boride, carbide or silicide of a transition metal, the gap in r²SCAN can be too wide as well as too narrow."], "caution": "Some of these results are doubtful; see the notes after them.", "structure": {"cell": {"a": 5.919}, "sites": [["Ta", "4a", 0, 0, 0], ["Co", "4c", 0.25, 0.25, 0.25], ["Sn", "4b", 0.5, 0.5, 0.5]], "relaxed_in": "r²SCAN", "starting_structure": "a calculated one from the Materials Cloud three-dimensional crystals database, as copied in the data set Massive Atomic Diversity"}, "values": {"host_band_gap_eV": 1.52, "stable_charges": null, "transition_levels": null}, "ground_state": {"method": "r²SCAN", "program": "our DFT code", "energy_above_hull_meV_per_atom": 0, "magnetic_order": "none"}, "notes_on_the_results": {"notes": ["VASP then ran HSE06 on three of the defect's structures and on the perfect cell, with the atoms held. Those are the states that were stable in r²SCAN or might become so, and the hybrid hasn't tested any other charge. The valence-band top is the perfect cell's highest level, moved by r²SCAN's step from its k-point to the true top, and the gap of 1.5 eV is HSE06's by our DFT code. These values leave out spin–orbit coupling, which narrows the ground state's gap by 0.02 eV.", "A charge of +1 isn't counted, since its last carriers may belong to the host, and stay near the defect only in so small a cell. But it may be a real state of the defect.", "As the Fermi level rises through the gap, the defect's charge seems to go from +1 to −1. (+1/−1) isn't settled, and came out 0.58 eV above the valence-band top and 0.94 eV below the conduction-band bottom. It takes more than one electron at once, but there the charge 0 lies 0.00 eV higher, so near that a negative U isn't shown.", "Counting from the valence-band top, the study from r²SCAN's energies, in the same gap, has (0/−1) not settled.", "At a charge of −1, it has 4 Co at 2.60 Å and 6 Ta at 2.95 Å, where Sn had 4 Co at 2.56 Å and 6 Ta at 2.96 Å. At a charge of +1, with two unpaired electrons and 62% of the atoms' spin on three Co, it has 4 Co at 2.56 to 2.60 Å and 6 Ta at 2.96 to 2.99 Å, where Sn had 4 Co at 2.56 Å and 6 Ta at 2.96 Å.", "At a charge of 0, HSE06 leaves a force of 0.7 eV/Å, net of any in the perfect cell, on an atom of a localised state that misses being stable by 0.00 eV, so that state might gain up to some tenths of an eV by relaxing.", "At a charge of +1 the host's own atoms have taken moments in the hybrid, which the runs without spin lack. That can make it far too stable, so these levels and energies can't be trusted."], "on_the_method": {"known_error": "Only two deep acceptors' levels were checked, which were 0.06 and 0.13 eV deeper than measured."}}, "run_times": {"this_property": ["Our DFT code, r²SCAN single point (3 atoms, 6×6×6 k-mesh): 5 s on 4 vCPUs (Intel Xeon).", "Our DFT code, HSE06 single point with band energies (3 atoms, 7×7×7 k-mesh, bands at 4 k-points): 23 s on 16 vCPUs (Intel Xeon).", "Our DFT code, r²SCAN single point with band energies (3 atoms, 7×7×7 k-mesh, bands at 4 k-points): 5 s on 4 vCPUs (Intel Xeon).", "Our DFT code, r²SCAN DFPT Γ-point phonons, permittivity and Born charges with their ground state (3 atoms, 7×7×7 k-mesh, further k-points of its own for the field's response): 10 s on 4 vCPUs (Intel Xeon).", "pydefect, finite-size charge corrections, 11 runs: 2 to 3 s each on 4 vCPUs, summing to 27 s.", "Its runs, timed or not, include those on the perfect crystal, and the semilocal search for the defect's structures."]}}